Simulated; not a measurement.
{"film": "amorphous In–Ga oxide (In:Ga = 1:2)", "defect": "one N in place of an O", "series": "N atoms in place of O in amorphous In–Ga oxide (In:Ga = 1:2), from site to site", "method": "Plane-wave PAW DFT in our DFT code, at the one k-point (¼, ¼, ¼) and at the film's own fixed lattice. r²SCAN found the structures, with the middle of a smooth cutoff at 330 eV in the searches and then at 540 eV. HSE06, DD-PBE0 and HISS are single points at those structures, at 510 eV. DD-PBE0 has 1/ε∞ = 0.284 of exact exchange, by the film's calculated ε∞, and HISS is a double range-separated hybrid. An even number of electrons was relaxed without spin, and then tested for a lower magnetic state in r²SCAN, but not in the hybrids. \"HSE06, relaxed\" is no single point, but has each structure converged again in HSE06. At each charge DFT relaxed starting structures about the site. Where a first round of those gave a form of the wanted sort, with an even number of electrons, a learned potential proposed more. The lowest form of that sort was taken, which needn't be the lowest in the cell. Where hops were searched, it then settled, step by step, into any lower minimum that it reaches with its charge kept, either over less than 0.2 eV or, if that minimum is no hop away, by a way no higher than its lowest hop. The film wasn't annealed about it. At −1 it's the ion N³⁻ at the chosen O's site, or within 2.5 Å of it. At 0 that N has one hole, and at +1 it's bonded to a neighbouring O, wherever the two then lie. A lone N with two holes, or one that is bonded to several O, wasn't searched. A single hole counts as trapped if two atoms have at least 0.45 of its spin in r²SCAN, by Hirshfeld's moments. r²SCAN tends to spread a hole, and to distort the film too little about it. It may find none where a hybrid would, and the hybrids' single points may bind one too weakly. That, or a missed form, would make the correlation energy U too low. A formation energy has the Fermi level at the same method's conduction edge, counts N from ½N₂ and O from ½O₂ at rest, and has Kumagai and Oba's correction for a charge's images. A level (q/q′) is the Fermi level at which those charges' lowest forms tie. Unless they say otherwise, levels are counted from the same method's conduction edge in the perfect cell, with its atoms at rest, so a positive one is in the band. The valence edge is that cell's highest filled level, and a level under it means that the holes would rather be in the band. Two charges' forms may lie at different places, and what is calculated from both then includes the energy of that move. The edges are from a 2×2×2 mesh through Γ. Electrons that spread over more than a quarter of the atoms are the band's, and give no value. Atoms' charges and spins, lengths and harmonic wavenumbers are r²SCAN's, the last with all but the defect's own atoms held. A free energy adds the ideal gases, those atoms' modes and an O₂'s spin states, less the chosen O's three modes for each O of the film that those atoms include or replace, and no other change in the film's vibrations or edges. To see whether the glass itself had relaxed, each of r²SCAN's forms was undone and relaxed, which can miss a gain. A form one hop away wasn't, and may include one. It's the end of a hop that was recorded, and others may end lower. In, Ga and Zn count as bonded to O, F or N within 2.65, 2.35 and 2.5 Å, and to Cl within 0.35 more. Two anions are bonded within 2.1 Å, or 2.3 with Cl. A metal's count of O leaves out an added O₂. Its bond to O is broken or made if it passes that length by 0.15 Å on both sides. Coordinates are in Å from the middle of the defect's anions, or from the O that has most of a lone hole, as are a form's distances to the chosen site and to other forms. The film's change leaves out any atom that is added or taken out, with its bonds.", "film's_making": "The film is modelled by 8 cubic, periodic and stoichiometric cells of 180 atoms, with no surface and no hydrogen of their own. A learned potential cooled each from a melt, at 10 K/ps from 1,900 to 700 K, at no pressure. r²SCAN relaxed the cells to zero pressure, though a cube keeps a shear stress of about 1 GPa, and aged them: it put a vacancy (neutral, and +2) or a proton at each O, or a hydride beside each metal atom, relaxed, undid that and relaxed again, and kept any form that was over 0.04 eV lower with no O–O or metal–metal bond. A wider search can still find lower ones. A sputtered or ALD film isn't made so, and its structure may differ.", "known_errors": "At 30 sites of ten such defects in three compositions, r²SCAN's search was repeated with up to twice the starts and other random shakes. Of their 55 forms, 51 kept their energy within 0.05 eV. The other four differed by 0.3 to 0.5 eV (20 to 35% of r²SCAN's mean gap), two each way, so a search can miss a lower form. In cells four times as large, relaxed again in r²SCAN at the lower cutoff and with no new search, 55 formation energies moved by 0.13 eV, and 39 levels by 0.12 (root mean squares; both about 9% of that gap). Those of charged added O, of two holes and of two trapped electrons moved by up to 0.5. At the same structures, 16 r²SCAN levels differed in VASP by 0.04 eV, and 47 formation energies by 0.08 (root mean squares; 3 and 6% of that gap). From each method's conduction edge, 27 two-electron levels of added O, and of N, F or Cl in an O's place, lay on average 0.60 eV higher in r²SCAN than in the RPA with G₀W₀'s edge, and 0.42 higher in HSE06 (20 and 14% of G₀W₀'s gap). DD-PBE0's and HISS's differed from the RPA's by 2 and 4% of it (root mean squares).", "lab_check": "No energy or level of this defect in an amorphous film was compared with a measurement, so those and their trends with composition are unchecked. In crystals, the enthalpies of making Zn₃N₂, GaN and InN from their metals' oxides and N₂, with O₂ given off, were compared with measured ones, at 298 K and with r²SCAN's harmonic modes. HSE06's were 8% too low (0.39 eV for each N; a root mean square), which misses our bar of 0.2 eV, DD-PBE0's 8%, r²SCAN's 6% and HISS's 3%. HSE06's changes between metals were off by 22% of the measured changes, within our bar of 50%. In crystalline ZnO, the (0/−1) level's depth under the conduction edge was compared with a measured optical threshold. HSE06's was 45% too shallow (0.95 eV), which misses our bar of 0.3 eV, r²SCAN's 72%, DD-PBE0's 30% and HISS's 27%, though a threshold can overstate a level's depth. There HSE06 puts most of the neutral form's hole on N, as is observed. The level's change between oxides is unchecked. HSE06's gap of amorphous InGaZnO₄ is 21% under measured ones, and DD-PBE0's and HISS's are 8 to 9% over.", "cell": {"atoms": "In24 Ga48 O108", "side_Å": 13.04, "film's_density_g/cm³": 5.82}, "site": "cell 5, site 73 (In2Ga), an O that was chosen at random, apart from its cell's others", "that_O_in_the_perfect_film": {"its_metals_(and_how_many_O_each_has)": "Ga at 1.83 Å (4 O), In at 2.06 Å (5 O), In at 2.15 Å (5 O)", "Bader_charge_e": -1.29, "electron's_potential_energy_over_the_mean_at_O_eV": -0.22, "atoms_within_3.5_Å_of_it_xyz": "O 0.00 0.00 0.00; Ga -0.47 0.14 -1.76; In -1.35 0.40 1.50; In 1.12 -1.82 0.22; O 2.30 -0.49 1.32; O -1.88 -1.15 -1.75; O 0.91 -0.53 -2.69; O -1.41 2.47 0.98; O -1.72 1.45 -2.33; O -0.03 0.48 3.21; O -2.46 -1.60 1.40; In 2.52 2.10 0.26; O 1.89 2.08 -1.80; O -3.20 1.04 -0.35; O 0.41 -3.03 -1.45; Ga 1.83 0.20 2.94"}, "cell's_gap_eV": {"r²SCAN": 1.83, "HSE06": 2.89, "DD-PBE0": 3.92, "HISS": 3.87, "HSE06, relaxed": 2.94}, "calculated_static_permittivity_in_the_correction": 12.8, "charges": [{"charge": "+1", "starting_structures": "42", "it_is": "N bonded to an O", "bonds": ["O–N at 1.474 Å"], "its_anions": [{"atom": "O", "its_metals_(and_how_many_O_each_has)": "Ga at 1.99 Å (5 O), In at 2.17 Å (6 O)", "Bader_charge_e": -0.9}, {"atom": "N", "its_metals_(and_how_many_O_each_has)": "Ga at 1.96 Å (3 O), In at 2.14 Å (4 O), In at 2.23 Å (4 O)", "Bader_charge_e": -0.84}], "from_the_chosen_site_Å": 1.05, "film's_change": {"furthest_move": "O by 1.32 Å", "move_over_0.5_Å": "4 O and 1 In", "bonds_broken": "2 Ga–O", "bonds_made": "2 In–O"}, "atoms_within_3.5_Å_xyz": "O 0.57 0.35 0.30; N -0.57 -0.35 -0.30; In 0.57 -2.26 -0.25; Ga -1.10 0.12 -2.13; In -2.18 0.27 0.97; Ga 0.85 0.36 2.27; In 1.63 2.16 -0.30; O 2.12 -1.35 -1.32; O -0.94 0.39 2.78; O 0.67 -1.69 2.36; O 1.32 2.16 1.84; O -2.10 2.31 0.31; O 0.97 2.03 -2.38; O 0.01 -0.59 -3.34; O 3.31 0.94 0.10", "its_own_atoms'_wavenumbers_cm⁻¹": [886, 630, 557, 449, 385, 237], "formation_energy_eV": {"r²SCAN": 4.68, "HSE06": 4.86, "DD-PBE0": 5.35, "HISS": 5.53, "HSE06, relaxed": 4.91}, "of_which_the_images'_correction_in_r²SCAN_eV": 0.14, "to_add_for_a_free_energy_eV": {"against": "1 bar of N₂ and 0.2 bar of O₂"}}, {"charge": "0", "starting_structures": "8, of which 1 shared their charge with a band, or had no bond to hold it and 5 trapped their charge on other atoms", "its_anions": [{"atom": "N", "its_metals_(and_how_many_O_each_has)": "Ga at 1.87 Å (3 O), In at 2.07 Å (4 O), In at 2.14 Å (4 O)", "Bader_charge_e": -1.14, "spin": 0.77}], "atoms_with_at_least_0.1_of_the_hole's_spin": [{"atom": "N", "its_metals_(and_how_many_O_each_has)": "Ga at 1.87 Å (3 O), In at 2.07 Å (4 O), In at 2.14 Å (4 O)", "Bader_charge_e": -1.14, "spin": 0.77, "is_the_defect's_own_atom": true}], "from_the_chosen_site_Å": 0.26, "film's_change": {"furthest_move": "In by 0.42 Å"}, "atoms_within_3.5_Å_xyz": "N 0.00 0.00 0.00; Ga -0.29 0.36 -1.81; In -1.18 0.62 1.58; In 1.29 -1.69 0.21; O 2.36 -0.07 1.17; O -1.73 -0.95 -1.78; O 1.06 -0.33 -2.76; O -2.35 -1.44 1.38; O -1.26 2.69 1.01; O 0.56 -2.85 -1.49; O -1.57 1.63 -2.41; O 0.14 0.70 3.27; O -3.07 1.29 -0.40; In 2.66 2.25 0.27; O 0.48 -3.11 1.52", "formation_energy_eV": {"r²SCAN": 4.43, "HSE06": 4.49, "DD-PBE0": 4.49, "HISS": 4.54, "HSE06, relaxed": 4.49}}, {"charge": "−1", "starting_structures": "25", "it_is": "a nitride ion", "its_anions": [{"atom": "N", "its_metals_(and_how_many_O_each_has)": "Ga at 1.86 Å (3 O), In at 2.09 Å (4 O), In at 2.21 Å (4 O), In at 2.27 Å (5 O)", "Bader_charge_e": -1.54}], "from_the_chosen_site_Å": 0.39, "film's_change": {"furthest_move": "In by 0.67 Å", "move_over_0.5_Å": "2 In", "bonds_broken": "1 In–O", "bonds_made": "2 In–O"}, "atoms_within_3.5_Å_xyz": "N 0.00 0.00 0.00; Ga -0.62 -0.07 -1.76; In -1.48 0.15 1.48; In 0.85 -2.03 0.20; In 1.85 1.28 0.26; O 2.15 -0.90 1.42; O 0.65 -0.84 -2.79; O -2.05 -1.40 -1.71; O 1.69 1.75 -1.89; O -1.78 2.30 1.14; O -0.24 0.10 3.25; O -1.95 1.13 -2.45; O 2.72 -1.94 -0.80; Ga 1.63 -0.16 3.02; O 1.91 1.68 2.38", "its_own_atoms'_wavenumbers_cm⁻¹": [700, 567, 442], "formation_energy_eV": {"r²SCAN": 3.23, "HSE06": 2.99, "DD-PBE0": 2.58, "HISS": 2.76, "HSE06, relaxed": 2.95}, "of_which_the_images'_correction_in_r²SCAN_eV": 0.08, "to_add_for_a_free_energy_eV": {"against": "1 bar of N₂ and 0.2 bar of O₂", "100 °C": -0.05}}], "between_the_charges'_forms_in_r²SCAN_Å": {"+1 and 0": 1.2, "+1 and −1": 0.9, "0 and −1": 0.6}, "levels_from_the_conduction_edge_eV": {"(+1/−1)": {"r²SCAN": -0.72, "HSE06": -0.94, "DD-PBE0": -1.39, "HISS": -1.38, "HSE06, relaxed": -0.98}, "(+1/0)": {"r²SCAN": -0.25, "HSE06": -0.37, "DD-PBE0": -0.86, "HISS": -0.98, "HSE06, relaxed": -0.43}, "(0/−1)": {"r²SCAN": -1.2, "HSE06": -1.5, "DD-PBE0": -1.91, "HISS": -1.78, "HSE06, relaxed": -1.54}}, "those_levels_over_the_valence_edge_eV": {"(+1/−1)": {"r²SCAN": 1.1, "HSE06": 1.95, "DD-PBE0": 2.53, "HISS": 2.49, "HSE06, relaxed": 1.95}, "(+1/0)": {"r²SCAN": 1.58, "HSE06": 2.51, "DD-PBE0": 3.06, "HISS": 2.89, "HSE06, relaxed": 2.51}, "(0/−1)": {"r²SCAN": 0.63, "HSE06": 1.39, "DD-PBE0": 2.01, "HISS": 2.09, "HSE06, relaxed": 1.4}}, "correlation_energy_U,_the_second_electron's_level_less_the_first's_eV": {"r²SCAN": -0.95, "HSE06": -1.12, "DD-PBE0": -1.05, "HISS": -0.8, "HSE06, relaxed": -1.11}, "stablest_of_these_charges_at_the_conduction_edge,_before_any_hop": {"r²SCAN": "−1", "HSE06": "−1", "DD-PBE0": "−1", "HISS": "−1", "HSE06, relaxed": "−1"}, "those_methods_agree_on_it": true, "formation_energy_of_this_site's_bare_vacancy,_before_any_settling_elsewhere,_by_charge_eV": {"+2": {"r²SCAN": 3.23, "HSE06": 3.59, "DD-PBE0": 4.54, "HISS": 4.79, "HSE06, relaxed": 3.67}, "0": {"r²SCAN": 3.34, "HSE06": 3.23, "DD-PBE0": 3.34, "HISS": 3.81, "HSE06, relaxed": 3.24}}, "energy_of_filling_it_from_½N₂,_with_electrons_at_the_conduction_edge_eV": {"from charge 0 to −1": {"r²SCAN": -0.11, "HSE06": -0.24, "DD-PBE0": -0.76, "HISS": -1.05, "HSE06, relaxed": -0.29}, "from charge +2 to −1": {"r²SCAN": 0.0, "HSE06": -0.6, "DD-PBE0": -1.97, "HISS": -2.03, "HSE06, relaxed": -0.72}}, "note_on_the_runs": "A run of rough relaxations has up to four, with the time of all and the steps of the longest.", "run_times": ["rough r²SCAN relaxations of a search, in our DFT code, 37 runs (180 atoms): 89 to 1,752 s each on 4 vCPUs (AMD EPYC, Intel Xeon).", "relaxations with a learned potential, and not DFT, 2 runs (180 atoms): 6 to 9 s each on one shared H100.", "r²SCAN relaxation and single point, in our DFT code, 4 runs (180 atoms): 211 to 671 s each on 8 vCPUs (AMD EPYC, Intel Xeon).", "single points in HSE06, DD-PBE0, HISS, with the search for lower states, in our DFT code, 4 runs (180 atoms): 40 to 90 s each on one H100.", "HSE06 relaxation and single point, in our DFT code, 4 runs (180 atoms): 23 to 48 s each on one H100.", "r²SCAN force constants by finite differences, in our DFT code, 3 runs (180 atoms): 324 to 831 s each on 8 vCPUs (Intel Xeon).", "the molecule N₂ in each method, with its modes, in our DFT code (2 atoms): 132 s on 8 vCPUs (AMD EPYC).", "the molecule O₂ in each method, in our DFT code (2 atoms): 44 s on one H200.", "single points in r²SCAN, HSE06, DD-PBE0, HISS, with the search for lower states, in our DFT code (180 atoms): 138 s on one H100.", "single points in HSE06, with the search for lower states, in our DFT code (180 atoms): 41 s on one H100."]}